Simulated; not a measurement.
{"formula": "WCoPt6", "space_group": "C2/m", "property": "magnetic ground state among collinear orders", "method": {"name": "r²SCAN", "program": "dft", "known_error": "On metals of V to Ni other than oxides and halides in our tests, it told rightly whether a magnet has a net moment or is an antiferromagnet in 82 of 96, made strong magnets' net moments 14% too large on average, and gave moments to 13 of 22 that have no magnetic order. Its competing phases and elements may have used any of our builds. Put on one zero, their energies agreed within 0.13 meV per atom in nine of ten, but about one magnetic run in fifty ended in another state."}, "notes": ["The moments are spins alone, and a site's is that within a sphere whose radius is about 0.4 of its atom's shortest bond.", "A label such as Pt1 counts that element's sites, in the structure's order.", "The values with spin–orbit coupling rest on a further run, with no atom moved and the spins started along c. All the others leave it out.", "The polarisation is averaged over about 0.1 eV.", "Moments that are too large can reverse the polarisation's sign, as they do in iron.", "r²SCAN puts the magnetic metals Cr, Fe and Co too low in energy beside many of their compounds, so one that has been made can seem unstable, most of all where that element is among its competing phases.", "In our tests r²SCAN made most magnetic metals' net moments too large, a few by over half. A weak moment can be several times too large, and even a large one may not be real."], "caution": "Some of these results are doubtful; see the notes after them.", "values": {"magnetic_order": "ferromagnetic", "kind_of_order_is_decided_in_this_method": true, "net_moment_μB_per_formula_unit": 2.39, "magnetisation_T": 0.23, "site_moments_μB": {"W": -0.08, "Co": 2.26, "Pt1": 0.1, "Pt2": 0.03, "Pt3": 0.04}, "spin_polarisation_at_fermi_level_percent": 2, "with_spin_orbit": {"sizes_of_spin_moments_μB": {"Co": 2.25}, "net_spin_moment_μB_per_formula_unit": 2.4}, "without_it_on_the_same_k_points": {"sizes_of_spin_moments_μB": {"Co": 2.26}, "net_spin_moment_μB_per_formula_unit": 2.41}, "list_of_orders": [{"order": "parallel spins", "energy_meV_per_magnetic_atom": 0}, {"order": "spins opposed in none of the Co–Co pairs at 3.88 Å, none at 4.82 Å and 1/4 at 7.30 Å", "energy_meV_per_magnetic_atom": 11.9}, {"order": "spins opposed in none of the Co–Co pairs at 3.88 Å, none at 4.82 Å and half at 7.30 Å", "energy_meV_per_magnetic_atom": 22}, {"order": "spins opposed in none of the Co–Co pairs at 3.88 Å, all at 4.82 Å and all at 7.30 Å", "energy_meV_per_magnetic_atom": 26}, {"order": "spins opposed in all of the Co–Co pairs at 3.88 Å, half at 4.82 Å and half at 7.30 Å", "energy_meV_per_magnetic_atom": 55}]}, "structure": {"cell": {"a": 8.827, "b": 3.877, "c": 7.747, "beta": 116.08}, "sites": [["W", "2a", 0, 0, 0], ["Co", "2c", 0, 0, 0.5], ["Pt", "4i", 0.2498, 0, 0.3762], ["Pt", "4i", 0.25, 0, 0.8748], ["Pt", "4i", 0.4983, 0, 0.7526]], "relaxed_in": "r²SCAN", "starting_structure": "a calculated one from the Alexandria database"}, "ground_state": {"method": "r²SCAN", "program": "dft", "energy_above_hull_meV_per_atom": 15}, "notes_on_the_results": {"notes": ["By their coarse meshes of k-points, the list's energies can be several meV off.", "This is the lowest state found from nine collinear starts. The list's distances and energies, per Co, are from rougher runs with fewer k-points, on the structure relaxed from parallel spins. With the two compared states relaxed and with the full k-points, the best other state of short period (spins opposed in none of the pairs at 3.88 Å, none at 4.82 Å and half at 7.30 Å) lies 23 meV per Co higher. An order that turns over less often, as with two layers up and two down, or unevenly, as with one spin in four, lies closer to parallel spins, at +11.5 meV per Co with the full k-points, but isn't counted as the best other state. The list leaves out further states, from +30 up."]}}